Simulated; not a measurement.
{"formula": "Sr2Pd3PtSb4", "space_group": "P-4m2", "property": "band gap", "method": {"name": "HSE06, without phonons or spin–orbit coupling, but for the values that name the coupling", "program": "dft", "known_error": "In our tests HSE06 closed several narrow gaps, of up to 0.3 eV, and an optical one of 0.75 eV. A zero can also be false where the real crystal has a lower symmetry."}, "structure": {"cell": {"a": 4.679, "c": 10.711}, "sites": [["Sr", "2g", 0, 0.5, 0.2408], ["Pd", "1a", 0, 0, 0], ["Pd", "2g", 0, 0.5, 0.6282], ["Pt", "1b", 0.5, 0.5, 0], ["Sb", "1c", 0.5, 0.5, 0.5], ["Sb", "1d", 0, 0, 0.5], ["Sb", "2g", 0, 0.5, 0.8746]], "relaxed_in": "r²SCAN", "starting_structure": "a calculated one from the Alexandria database"}, "values": {"band_gap_eV": 0.0, "band_gap_with_spin_orbit_eV": 0.0}, "ground_state": {"method": "r²SCAN", "program": "dft", "energy_above_hull_meV_per_atom": 12, "band_gap_eV": 0.0, "band_gap_with_spin_orbit_eV": 0.0, "magnetic_order": "none"}, "notes_on_the_results": {"notes": ["When HSE06 is made self-consistent with spin–orbit coupling, there is still no gap."]}, "run_times": {"this_property": ["HSE06 single point with band energies (10 atoms, 64 k-points, bands at 5 k-points): 34 s on 16 vCPUs (AMD EPYC).", "r²SCAN+SOC single point with band energies (10 atoms, 147 k-points, with a search for the band edges over many further k-points): 87 s on 16 vCPUs (AMD EPYC).", "HSE06+SOC single point with band energies (10 atoms, 64 k-points, bands at 2 k-points): 2.8 min on 32 vCPUs (AMD EPYC).", "Together these used 2.0 vCPU-hours."]}}